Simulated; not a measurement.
{"formula": "Li3SmSb2", "space_group": "P-3m1", "property": "point defect", "of": {"defect": "O on Sb's site"}, "method": {"name": "r²SCAN supercell at one k-point, searched from several starting structures in PBEsol, corrected for its size, and set against HSE06's band edges", "program": "VASP 6.6.1, with our DFT code for the band edges and the permittivity, and pydefect 0.10.1 for the correction", "known_error": "Twenty donors' levels were 0.15 eV from measured ones on average, but the seven deeper than 0.1 eV were 0.4 off and the worst 1.4; formation energies were 0.5 eV off for Schottky and Frenkel pairs, nearly all in halides, and a like calculation of neutral oxygen vacancies was 0.8 eV off; those tests had no host whose gap r²SCAN closes."}, "notes": ["Charges from +1 to −1 were calculated, in a supercell of 54 atoms whose images lie 10.7 Å apart. There, at one mean-value k-point, away from Γ, VASP relaxed eleven defect structures with PBEsol, and then, with r²SCAN, the best at each charge that the defect held. A relaxation stops, often at its first step in the second functional, once it is predicted to gain under 4 meV more in the first or 8 meV in the second, and that gain is counted. One that runs out of steps may have up to 50 meV left. The size correction (after Kumagai and Oba) uses a static permittivity of 26 to 29 by axis, from our DFT code's perturbation theory with r²SCAN. That functional gives this crystal next to no gap, so the permittivity is a rough one, from a coarse k-mesh that avoids the points of high symmetry, and with the response to a field in HSE06.", "O₂ is taken as no richer than at 1000 K and 1 bar, and all else is at 0 K.", "The remaining notes are on the crystal's structure and ground state.", "Sm is calculated as trivalent, with its 4f electrons held in the core, so their moment and levels are left out. Its PAW file is pslibrary's, regenerated with an added f projector that was set by agreement with VASP.", "The ground state's values with spin–orbit coupling are our DFT code's without it, plus the changes that VASP finds in r²SCAN, since our DFT code can't add it with our PAW files that hold 4f electrons in the core."], "caution": "Some of these results are doubtful; see the notes after them.", "structure": {"cell": {"a": 4.567, "c": 7.279}, "sites": [["Li", "1a", 0, 0, 0], ["Li", "2d", "1/3", "2/3", 0.1463], ["Sm", "1b", 0, 0, 0.5], ["Sb", "2d", "1/3", "2/3", 0.7526]], "relaxed_in": "r²SCAN", "starting_structure": "a calculated one from the Materials Project"}, "values": {"stable_charges": [1, 0], "transition_levels": [{"charges": "+1/0", "above_valence_band_eV": 0.07, "below_conduction_band_eV": 0.0, "kind": "shallow donor"}], "formation_energy_with_fermi_level_at_valence_band_top_eV": {"+1": 1.8, "0": 1.87}, "formation_energy_with_fermi_level_in_mid_gap_eV": 1.83, "growth_for_these_energies": {"favours_the_defect": "most", "chemical_potentials_from_elements_at_0_K_eV": {"O": -6.0, "Sb": -2.66}, "in_equilibrium_with": ["solid Li₃Sb from the Materials Project", "solid Sm₂O₃ from the Materials Project", "solid LiSmSb from OQMD"]}}, "ground_state": {"method": "r²SCAN", "program": "our DFT code", "energy_above_hull_meV_per_atom": 0, "magnetic_order_without_4f_moments": "none"}, "notes_on_the_results": {"notes": ["Aligned by the mean electrostatic potential, HSE06's valence-band top lies 0.13 eV below r²SCAN's, and its conduction-band bottom 0.01 eV below r²SCAN's, whose bands overlap by 0.04 eV with the supercell's settings. Since its bands meet or nearly do, r²SCAN's edges needn't be the same states as HSE06's, so whatever rests on them is rough. Spin–orbit coupling is left out, and may narrow that gap by up to a few tenths of an eV. The 4f electrons of Sm are held in the core, so any band edge, level or trapping that they would bring is left out. Unless it is said below, a deep level stays put while those edges move, so its depth changes by that edge's shift.", "The level (+1/0) is shallow: no deeper state of its electron was found by a search that began in PBEsol, and a hydrogen-like model with a calculated band mass of 0.29 free-electron masses binds it by under 0.01 eV.", "At a charge of +1, it has 4 Li at 1.92 to 3.01 Å and 1 Sm at 2.17 Å, where Sb had 7 Li at 2.74 to 3.19 Å and 3 Sm at 3.21 Å (of which 3 Li are now 3.96 to 4.06 Å away and 2 Sm are now 4.22 Å away), and lies 1.3 Å off the site.", "At a charge of −1 the extra electrons spread widely from each of the search's usual starting structures that settled in PBEsol, whose conduction band lies too low. So four distorted starting structures were relaxed again at a k-point where that band lies 0.12 eV higher. The lowest structure that kept those electrons localised gave no such state back at the usual k-point, with its atoms held. A DX centre isn't ruled out.", "The level (+1/0) lies so near the valence-band top that the charge +1 may not be stable. With so narrow a gap in r²SCAN the bands are far from parabolic, so the band mass is rough, and so is a shallow level's depth. Only the nearest neighbours are listed, so longer bonds may be left out.", "The remaining notes are on the crystal's structure and ground state.", "The ground state's bands, in r²SCAN, touch or overlap only slightly, and that functional can close a real gap."]}, "run_times": {"this_property": ["Our DFT code, r²SCAN single point, 2 runs (6 atoms): 6 s (100 k-points) and 9 s (320 k-points) on 4 vCPUs (Intel Xeon).", "Our DFT code, HSE06 single point (6 atoms, 144 k-points): 17 s on 16 vCPUs (AMD EPYC).", "Our DFT code, r²SCAN single point with band energies (6 atoms, 196 k-points, bands at 4 k-points): 7 s on 4 vCPUs (Intel Xeon).", "Our DFT code, r²SCAN DFPT permittivity and Born charges with their ground state, stopped by an error (6 atoms, 75 k-points): 41 s on 16 vCPUs (Intel Xeon).", "Our DFT code, HSE06 DFPT permittivity and Born charges with their ground state (6 atoms, 75 k-points): 8.2 min on 16 vCPUs (AMD EPYC).", "Our DFT code, r²SCAN DFPT Γ-point phonons with their ground state (6 atoms, 75 k-points): 5.8 min on 4 vCPUs (Intel Xeon).", "pydefect, finite-size charge corrections, 10 runs: 2 to 3 s each on 4 vCPUs, summing to 23 s.", "Its runs, timed or not, include those on the perfect crystal, and any on an element, but not those behind its hull of competing phases."]}}